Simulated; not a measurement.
{"material": "ScSi on AlGaSb₂(110)", "family": "semiconductors under one contact", "design": {"semiconductor": "AlGaSb2", "face": "(110)", "contact": "ScSi"}, "name": "ScSi on AlGaSb₂(110)", "semiconductor": "AlGaSb2", "semiconductor_face": "(110)", "contact": "ScSi", "contact_structure": "CrB type", "contact_space_group": "Cmcm", "spin": "none, so any magnetic order is left out", "terminating_element": null, "segregated_element": null, "method": "Periodic cells of alternating semiconductor and contact, each with two interfaces and its own orientation of the contact, which takes the strain. The learned potential PET-MAD chose each cell's endings and arrangement. Our DFT code then relaxed all but the semiconductor's middle in r²SCAN (PAW, 480 eV). A barrier joins r²SCAN's Fermi level to the bulk's HSE06 band edges through the electrostatic potential in that middle, with spin–orbit coupling in the valence edge. It and the interface energy are means of the cell's two interfaces. The interface energy is against the bulk semiconductor and the strained contact, whose strain energy is the learned potential's, at the chemical potentials given, which are in the middle of any range that is left free, and against the pure element for any added atoms. That with no reservoir has each cell at the potentials that favour it least, of those that the two crystals allow with the difference between the two mixed elements held as given. A relaxation has settled once its forces are under 0.12 eV/Å and the next step promises under 0.03 eV, or once they are under 0.35 eV/Å and two steps have gained under 0.03 eV.", "check_against_measurements": {"summary": "The calculated electron barriers were compared with 84 published values, for cleanly laid metals and a few silicides on 16 semiconductors, and their difference between two semiconductors under one contact was 0.42 eV off (root mean square), or 0.38 eV without two partly finished cases. Diamond, SiC, GaN and ZnO were then set aside, as their barriers had been 0.6 to 1.2 eV off in separate checks of changing the contact, and on the other eleven it was 0.30 eV off, against 0.58 eV for predicting none, with barriers that were 0.16 eV too low on average, and nearly 0.4 eV on ZnS, ZnTe and CdTe. The difference between two contacts on one III–V crystal was worse than predicting none, and so was that between two nitrides or other such compounds on Si or Ge. On Ge, counting a later comparison, six of the seven contacts that were calculated under 0.35 eV measure 0.49 to 0.60. The ordered alloys, InAs, GaSb, AlSb, AlP, BP, BAs, BeTe, CdSe, the polar faces of CdS, compound contacts on any of these but Si and Ge, hole barriers, interface energies and the effect of changing the face are unchecked.", "properties": {"electron barrier": {"bar": "missed, with an error in a change of 0.42 eV, against a bar of 0.40 and 1.50 for predicting no change, once two partly finished cases are counted", "least_change_taken_as_resolved": "0.45 eV"}}, "failed": {"a barrier's change between two contacts on one III–V crystal": "an error in a change of 0.22 eV, against a bar of 0.40 and 0.17 for predicting no change", "a barrier's change between two nitrides or other such compounds on Si or Ge": "an error in a change of 0.36 eV, against a bar of 0.40 and 0.26 for predicting no change"}}, "notes": ["every interface is clean and at 0 K; the search lets the outer 3 to 4 Å of each crystal mix, which for a reactive metal can take up most or all of the contact, as that may be only 11 Å thick", "the search is short and can miss the lowest arrangement, and the barriers have no image lowering or band bending", "the k-mesh is shifted to leave out the zone's centre, so states at a band's very edge aren't sampled; a negative barrier means that the Fermi level lies in the band, and its size is rough", "VASP supplied the band edges' small steps from the k-mesh to the true extrema, and the spin–orbit shift", "the two mixed elements' chemical potentials differ as the energies of formation of AlSb and GaSb do, or as nearly as the contact allows", "AlGaSb₂ is an ordered crystal, which stands for the alloy with equal parts", "a parent compound's calculated gap is 0.2 to 0.4 eV too narrow, so this crystal's is probably narrower than the real alloy's"], "caution": "Some of these results are doubtful; see the notes after them.", "electron_barrier_eV": 0.19, "hole_barrier_eV": 0.66, "hse06_band_gap_eV": 0.85, "interface_energy_J_per_m2": 0.66, "interface_energy_with_no_reservoir_J_per_m2": 1.31, "values_are": "means over the cells", "cells_without_a_result": 0, "barrier_standard_error_eV": 0.07, "barrier_standard_error_is": "from the 0.14 eV by which such a contact's cells usually scatter", "chemical_potentials_against_the_elements_eV": {"Al": -0.3, "Ga": -0.23, "Sb": -0.23, "Sc": -0.89, "Si": -0.89}, "cells": [{"contact_face": "(110)", "contact_strains_percent": [2.9, 0.0], "area_angstrom2": 80.4, "formula": "Al18Ga21Sb41Sc32Si24", "electron_barrier_eV": 0.25, "hole_barrier_eV": 0.6, "interface_energy_J_per_m2": 0.51, "rough_electron_barriers_at_the_semiconductors_upper_and_lower_faces_from_the_field_in_its_middle_eV": [0.33, 0.17], "k_mesh": [4, 4, 1], "largest_force_eV_per_angstrom": 0.016, "relaxation_settled": true, "thickest_mixed_layer_angstrom": 0.0, "contact_atoms": 56, "contact_atoms_over_3.6_angstrom_from_the_semiconductors": 40, "structure_from_the_learned_potential": {"lattice_angstrom": [[4.358, 6.152, 0.0], [-8.716, 6.152, 0.0], [5.746, 0.338, 41.531]], "species": ["Si", "Si", "Si", "Si", "Si", "Si", "Si", "Si", "Sc", "Sc", "Sc", "Sc", "Sc", "Sc", "Sc", "Sc", "Ga", "Sb", "Sb", "Ga", "Sb", "Sb", "Sb", "Al", "Al", "Sb", "Al", "Sb", "Ga", "Sb", "Sb", "Ga", "Ga", "Sb", "Sb", "Al", "Sb", "Al", "Sb", "Al", "Ga", "Sb", "Ga", "Sb", "Ga", "Sb", "Sb", "Al", "Sb", "Al", "Sb", "Al", "Ga", "Sb", "Ga", "Sb", "Ga", "Sb", "Sb", "Al", "Sb", "Al", "Sb", "Al", "Ga", "Sb", "Ga", "Sb", "Ga", "Sb", "Sb", "Al", "Sb", "Al", "Sb", "Al", "Ga", "Sb", "Ga", "Sb", "Ga", "Sb", "Al", "Sb", "Sb", "Sb", "Al", "Al", "Sb", "Sb", "Ga", "Ga", "Sb", "Ga", "Sb", "Ga", "Sc", "Sc", "Sc", "Sc", "Sc", "Sc", "Sc", "Sc", "Si", "Si", "Si", "Si", "Si", "Si", "Si", "Si", "Sc", "Sc", "Sc", "Sc", "Sc", "Sc", "Sc", "Sc", "Si", "Si", "Si", "Si", "Si", "Si", "Si", "Si", "Sc", "Sc", "Sc", "Sc", "Sc", "Sc", "Sc", "Sc"], "cartesian_positions_angstrom": [[-4.069, 9.624, -16.358], [-6.209, 6.51, -16.334], [0.246, 6.6, -16.12], [-1.96, 3.524, -16.119], [0.329, 4.211, -15.672], [2.532, 7.309, -15.636], [-3.994, 7.27, -15.612], [-1.817, 10.331, -15.6], [-6.304, 8.837, -15.063], [-4.069, 11.963, -15.036], [-1.891, 5.834, -14.499], [0.222, 8.85, -14.492], [1.809, 5.491, -13.63], [-3.474, 9.204, -13.609], [-0.569, 2.616, -13.545], [-5.394, 5.954, -13.507], [-3.131, 4.415, -12.482], [-6.323, 8.696, -12.33], [-3.979, 12.01, -12.251], [-0.584, 5.22, -12.095], [-1.679, 7.685, -12.094], [1.464, 7.815, -11.895], [-4.394, 4.82, -10.006], [-2.064, 9.236, -9.872], [2.154, 3.154, -9.781], [-4.306, 10.742, -9.708], [-2.369, 3.075, -9.676], [-0.11, 4.507, -9.633], [-4.319, 6.164, -7.662], [-2.165, 7.728, -7.661], [-6.487, 7.706, -7.657], [-8.677, 6.212, -7.588], [-0.042, 6.165, -7.577], [2.144, 7.632, -7.577], [-4.358, 4.62, -5.448], [-2.179, 9.228, -5.448], [-4.358, 10.772, -5.448], [2.179, 3.076, -5.448], [0.0, 4.62, -5.448], [-2.179, 3.076, -5.448], [-4.358, 6.152, -3.269], [-2.179, 7.684, -3.269], [4.358, 6.152, -3.269], [-6.537, 7.684, -3.269], [0.0, 6.152, -3.269], [2.179, 7.684, -3.269], [-4.358, 4.62, -1.09], [-2.179, 9.228, -1.09], [-4.358, 10.772, -1.09], [2.179, 3.076, -1.09], [0.0, 4.62, -1.09], [-2.179, 3.076, -1.09], [-4.358, 6.152, 1.09], [-2.179, 7.684, 1.09], [4.358, 6.152, 1.09], [-6.537, 7.684, 1.09], [0.0, 6.152, 1.09], [2.179, 7.684, 1.09], [-4.358, 4.62, 3.269], [-2.179, 9.228, 3.269], [-4.358, 10.772, 3.269], [2.179, 3.076, 3.269], [0.0, 4.62, 3.269], [-2.179, 3.076, 3.269], [-4.358, 6.152, 5.448], [-2.179, 7.684, 5.448], [4.358, 6.152, 5.448], [-6.537, 7.684, 5.448], [0.0, 6.152, 5.448], [2.179, 7.684, 5.448], [-4.355, 4.562, 7.584], [-2.209, 9.242, 7.595], [0.013, 4.609, 7.612], [-6.542, 9.236, 7.61], [-4.383, 10.793, 7.67], [-2.155, 3.039, 7.676], [-4.422, 6.187, 9.656], [-2.164, 7.582, 9.672], [0.071, 6.17, 9.758], [-6.582, 7.675, 9.774], [-4.365, 12.267, 9.926], [-2.158, 1.606, 9.972], [-2.122, 9.08, 11.813], [-4.567, 4.8, 11.881], [0.097, 4.645, 11.95], [-4.331, 10.555, 12.018], [-6.576, 9.055, 12.042], [-2.315, 3.363, 12.076], [0.612, 1.364, 13.958], [-1.656, 7.526, 14.046], [-5.563, 5.75, 14.191], [0.832, 5.878, 14.201], [-3.021, 2.574, 14.572], [-3.661, 11.018, 14.663], [-5.374, 8.544, 14.676], [-1.519, 5.009, 15.017], [3.002, 6.691, 15.979], [0.831, 3.642, 16.0], [-1.315, 9.764, 16.013], [-3.581, 6.722, 16.09], [-6.842, 6.682, 16.86], [-0.294, 6.712, 16.97], [-4.621, 9.85, 17.104], [-2.462, 3.672, 17.174], [-0.35, 2.162, 18.0], [1.827, 5.241, 18.008], [-2.538, 8.336, 18.033], [-4.739, 5.232, 18.039], [1.918, 2.826, 18.57], [4.134, 5.969, 18.592], [-0.263, 8.977, 18.603], [-2.414, 5.972, 18.638], [-0.315, 4.46, 19.607], [-4.699, 7.526, 19.587], [1.854, 7.516, 19.6], [-2.509, 10.62, 19.601], [0.719, 1.412, 20.649], [-3.639, 4.478, 20.635], [2.901, 4.479, 20.622], [-1.456, 7.564, 20.665], [-5.897, 6.084, 21.656], [-1.516, 2.985, 21.644], [-3.718, 9.156, 21.65], [0.668, 6.062, 21.652], [-3.618, 6.775, 22.212], [0.76, 3.688, 22.246], [-1.433, 9.857, 22.214], [2.938, 6.762, 22.245], [-1.497, 5.275, 23.21], [-5.854, 8.368, 23.283], [0.684, 8.355, 23.211], [-3.682, 11.437, 23.28], [-0.443, 2.226, 24.303], [-4.837, 5.343, 24.249], [1.734, 5.304, 24.3], [-2.658, 8.402, 24.235]]}, "structure_relaxed_in_r2scan": {"lattice_angstrom": [[4.358, 6.152, 0.0], [-8.716, 6.152, 0.0], [5.707, 0.339, 41.491]], "species": ["Si", "Si", "Si", "Si", "Si", "Si", "Si", "Si", "Sc", "Sc", "Sc", "Sc", "Sc", "Sc", "Sc", "Sc", "Ga", "Sb", "Sb", "Ga", "Sb", "Sb", "Sb", "Al", "Al", "Sb", "Al", "Sb", "Ga", "Sb", "Sb", "Ga", "Ga", "Sb", "Sb", "Al", "Sb", "Al", "Sb", "Al", "Ga", "Sb", "Ga", "Sb", "Ga", "Sb", "Sb", "Al", "Sb", "Al", "Sb", "Al", "Ga", "Sb", "Ga", "Sb", "Ga", "Sb", "Sb", "Al", "Sb", "Al", "Sb", "Al", "Ga", "Sb", "Ga", "Sb", "Ga", "Sb", "Sb", "Al", "Sb", "Al", "Sb", "Al", "Ga", "Sb", "Ga", "Sb", "Ga", "Sb", "Al", "Sb", "Sb", "Sb", "Al", "Al", "Sb", "Sb", "Ga", "Ga", "Sb", "Ga", "Sb", "Ga", "Sc", "Sc", "Sc", "Sc", "Sc", "Sc", "Sc", "Sc", "Si", "Si", "Si", "Si", "Si", "Si", "Si", "Si", "Sc", "Sc", "Sc", "Sc", "Sc", "Sc", "Sc", "Sc", "Si", "Si", "Si", "Si", "Si", "Si", "Si", "Si", "Sc", "Sc", "Sc", "Sc", "Sc", "Sc", "Sc", "Sc"], "cartesian_positions_angstrom": [[-4.12, 9.672, -16.351], [-6.244, 6.532, -16.311], [0.206, 6.629, -16.089], [-2.017, 3.547, -16.06], [0.307, 4.238, -15.615], [2.521, 7.305, -15.573], [-4.018, 7.302, -15.568], [-1.838, 10.345, -15.544], [-6.328, 8.866, -15.056], [-4.08, 11.982, -14.982], [-1.912, 5.846, -14.494], [0.171, 8.839, -14.414], [1.802, 5.5, -13.556], [-3.55, 9.249, -13.59], [-0.588, 2.644, -13.493], [-5.392, 5.998, -13.481], [-3.169, 4.432, -12.458], [-6.37, 8.726, -12.352], [-3.936, 12.043, -12.18], [-0.621, 5.299, -12.096], [-1.893, 7.653, -12.085], [1.474, 7.901, -11.872], [-4.394, 4.776, -9.947], [-2.032, 9.156, -9.85], [2.141, 3.157, -9.793], [-4.274, 10.68, -9.716], [-2.339, 3.082, -9.654], [-0.11, 4.542, -9.637], [-4.338, 6.152, -7.651], [-2.175, 7.696, -7.622], [-6.502, 7.7, -7.651], [-8.672, 6.186, -7.606], [-0.028, 6.167, -7.566], [2.165, 7.625, -7.566], [-4.358, 4.62, -5.448], [-2.179, 9.228, -5.448], [-4.358, 10.772, -5.448], [2.179, 3.076, -5.448], [0.0, 4.62, -5.448], [-2.179, 3.076, -5.448], [-4.358, 6.152, -3.269], [-2.179, 7.684, -3.269], [4.358, 6.152, -3.269], [-6.537, 7.684, -3.269], [0.0, 6.152, -3.269], [2.179, 7.684, -3.269], [-4.358, 4.62, -1.09], [-2.179, 9.228, -1.09], [-4.358, 10.772, -1.09], [2.179, 3.076, -1.09], [0.0, 4.62, -1.09], [-2.179, 3.076, -1.09], [-4.358, 6.152, 1.09], [-2.179, 7.684, 1.09], [4.358, 6.152, 1.09], [-6.537, 7.684, 1.09], [0.0, 6.152, 1.09], [2.179, 7.684, 1.09], [-4.358, 4.62, 3.269], [-2.179, 9.228, 3.269], [-4.358, 10.772, 3.269], [2.179, 3.076, 3.269], [0.0, 4.62, 3.269], [-2.179, 3.076, 3.269], [-4.358, 6.152, 5.448], [-2.179, 7.684, 5.448], [4.358, 6.152, 5.448], [-6.537, 7.684, 5.448], [0.0, 6.152, 5.448], [2.179, 7.684, 5.448], [-4.336, 4.573, 7.58], [-2.186, 9.238, 7.602], [0.032, 4.613, 7.6], [-6.515, 9.252, 7.607], [-4.353, 10.815, 7.672], [-2.14, 3.041, 7.682], [-4.399, 6.182, 9.66], [-2.129, 7.558, 9.652], [0.11, 6.146, 9.754], [-6.529, 7.706, 9.771], [-4.317, 12.314, 9.914], [-2.146, 1.612, 9.971], [-2.062, 9.078, 11.774], [-4.544, 4.812, 11.89], [0.147, 4.61, 11.938], [-4.273, 10.544, 11.961], [-6.509, 9.064, 12.064], [-2.269, 3.398, 12.079], [0.624, 1.28, 13.881], [-1.649, 7.506, 13.988], [-5.682, 5.823, 14.156], [0.72, 5.973, 14.168], [-2.931, 2.632, 14.558], [-3.72, 10.965, 14.643], [-5.406, 8.624, 14.646], [-1.551, 5.011, 14.983], [2.964, 6.661, 15.921], [0.784, 3.638, 15.903], [-1.3, 9.757, 15.956], [-3.594, 6.724, 16.018], [-6.866, 6.706, 16.792], [-0.372, 6.696, 16.94], [-4.671, 9.834, 17.092], [-2.49, 3.712, 17.144], [-0.412, 2.169, 17.926], [1.783, 5.227, 17.943], [-2.585, 8.353, 17.98], [-4.776, 5.254, 17.98], [1.887, 2.818, 18.548], [4.1, 5.957, 18.548], [-0.279, 8.971, 18.565], [-2.468, 5.981, 18.612], [-0.349, 4.449, 19.569], [-4.731, 7.525, 19.575], [1.831, 7.514, 19.558], [-2.534, 10.624, 19.574], [0.66, 1.425, 20.614], [-3.703, 4.5, 20.603], [2.839, 4.496, 20.595], [-1.512, 7.584, 20.627], [-5.969, 6.11, 21.643], [-1.585, 3.009, 21.603], [-3.79, 9.19, 21.644], [0.603, 6.085, 21.603], [-3.654, 6.781, 22.202], [0.716, 3.695, 22.238], [-1.478, 9.862, 22.2], [2.89, 6.77, 22.236], [-1.538, 5.289, 23.192], [-5.916, 8.375, 23.29], [0.639, 8.363, 23.193], [-3.745, 11.468, 23.289], [-0.525, 2.27, 24.285], [-4.904, 5.369, 24.243], [1.662, 5.323, 24.296], [-2.731, 8.431, 24.237]]}}, {"contact_face": "(010)", "contact_strains_percent": [-2.9, -5.5], "area_angstrom2": 80.4, "formula": "Al18Ga23Sb39Sc32Si24", "electron_barrier_eV": 0.11, "hole_barrier_eV": 0.74, "interface_energy_J_per_m2": 0.5, "k_mesh": [4, 4, 1], "largest_force_eV_per_angstrom": 0.054, "relaxation_settled": true, "thickest_mixed_layer_angstrom": 0.8, "contact_atoms": 56, "contact_atoms_over_3.6_angstrom_from_the_semiconductors": 32, "structure_from_the_learned_potential": {"lattice_angstrom": [[4.358, 6.152, 0.0], [-8.716, 6.152, 0.0], [-3.469, 3.375, 39.977]], "species": ["Si", "Si", "Si", "Si", "Si", "Si", "Sc", "Sc", "Sc", "Sc", "Sc", "Sc", "Ga", "Ga", "Sc", "Sc", "Sc", "Sc", "Ga", "Sb", "Ga", "Sb", "Sb", "Sb", "Sb", "Sb", "Al", "Al", "Al", "Ga", "Sb", "Ga", "Ga", "Sb", "Sb", "Sb", "Al", "Sb", "Al", "Sb", "Al", "Ga", "Sb", "Ga", "Sb", "Ga", "Sb", "Sb", "Al", "Sb", "Al", "Sb", "Al", "Ga", "Sb", "Ga", "Sb", "Ga", "Sb", "Sb", "Al", "Sb", "Al", "Sb", "Al", "Ga", "Sb", "Ga", "Sb", "Ga", "Sb", "Al", "Al", "Al", "Sb", "Sb", "Sb", "Sb", "Ga", "Sb", "Sb", "Ga", "Ga", "Al", "Al", "Al", "Sb", "Sb", "Sb", "Sb", "Sb", "Sb", "Ga", "Sc", "Ga", "Sc", "Sc", "Sc", "Ga", "Ga", "Sc", "Sc", "Sc", "Sc", "Sc", "Sc", "Si", "Si", "Si", "Si", "Si", "Si", "Si", "Si", "Si", "Si", "Si", "Si", "Sc", "Sc", "Sc", "Sc", "Sc", "Sc", "Sc", "Sc", "Sc", "Sc", "Sc", "Sc", "Si", "Si", "Si", "Si", "Si", "Si"], "cartesian_positions_angstrom": [[-1.278, 6.708, -15.717], [-0.569, 1.55, -15.676], [-6.347, 5.659, -15.537], [-3.451, 3.586, -15.556], [1.637, 4.65, -15.546], [-4.2, 8.731, -15.527], [-0.901, 4.158, -15.111], [-1.64, 9.223, -14.946], [-4.537, 11.307, -14.932], [-3.795, 6.15, -14.915], [-6.755, 8.222, -14.894], [1.241, 7.195, -14.812], [-1.243, 6.052, -13.214], [-0.532, 2.328, -13.204], [-3.078, 3.804, -12.798], [-6.144, 5.321, -12.761], [1.241, 4.569, -12.722], [-4.299, 9.11, -12.685], [-4.624, 11.877, -12.228], [-1.382, 8.523, -12.125], [-3.666, 6.512, -12.082], [-6.864, 7.9, -11.885], [1.911, 7.269, -11.752], [-0.117, 4.673, -9.979], [-4.309, 4.808, -9.913], [-4.395, 10.745, -9.78], [-2.22, 3.029, -9.744], [-2.131, 9.343, -9.71], [2.049, 3.162, -9.627], [-0.012, 6.071, -7.69], [-2.106, 7.711, -7.626], [-4.28, 6.2, -7.615], [4.352, 6.174, -7.6], [2.133, 7.646, -7.602], [-6.522, 7.649, -7.593], [-4.358, 4.62, -5.448], [-2.179, 9.228, -5.448], [-4.358, 10.772, -5.448], [2.179, 3.076, -5.448], [0.0, 4.62, -5.448], [-2.179, 3.076, -5.448], [-4.358, 6.152, -3.269], [-2.179, 7.684, -3.269], [4.358, 6.152, -3.269], [-6.537, 7.684, -3.269], [0.0, 6.152, -3.269], [2.179, 7.684, -3.269], [-4.358, 4.62, -1.09], [-2.179, 9.228, -1.09], [-4.358, 10.772, -1.09], [2.179, 3.076, -1.09], [0.0, 4.62, -1.09], [-2.179, 3.076, -1.09], [-4.358, 6.152, 1.09], [-2.179, 7.684, 1.09], [4.358, 6.152, 1.09], [-6.537, 7.684, 1.09], [0.0, 6.152, 1.09], [2.179, 7.684, 1.09], [-4.358, 4.62, 3.269], [-2.179, 9.228, 3.269], [-4.358, 10.772, 3.269], [2.179, 3.076, 3.269], [0.0, 4.62, 3.269], [-2.179, 3.076, 3.269], [-4.358, 6.152, 5.448], [-2.179, 7.684, 5.448], [4.358, 6.152, 5.448], [-6.537, 7.684, 5.448], [0.0, 6.152, 5.448], [2.179, 7.684, 5.448], [-2.197, 9.24, 7.586], [-2.148, 3.097, 7.595], [-6.564, 9.206, 7.622], [-4.356, 4.592, 7.634], [-4.388, 10.747, 7.652], [0.018, 4.647, 7.657], [-2.193, 7.69, 9.74], [-4.367, 6.168, 9.781], [-6.575, 7.63, 9.788], [-2.129, 1.582, 9.79], [0.029, 6.238, 9.816], [-4.384, 12.243, 9.865], [-2.124, 3.304, 11.809], [-2.234, 9.298, 11.835], [2.138, 3.033, 11.928], [-4.413, 4.675, 12.032], [0.122, 4.784, 12.047], [-4.435, 10.798, 12.193], [-2.098, 7.456, 13.743], [-6.86, 7.466, 14.045], [-1.614, 2.09, 14.096], [0.95, 6.161, 14.324], [-4.4, 8.834, 14.51], [-4.56, 5.843, 14.534], [0.062, 9.115, 14.746], [3.971, 5.865, 14.937], [-1.508, 5.066, 14.905], [1.884, 3.855, 15.376], [-2.334, 10.516, 15.575], [-1.904, 8.016, 17.012], [-6.874, 6.997, 17.065], [-1.128, 2.84, 17.037], [1.049, 5.958, 17.096], [-4.082, 4.958, 17.13], [-4.696, 10.086, 17.292], [0.642, 8.54, 17.687], [-1.497, 5.427, 17.679], [3.643, 6.478, 17.73], [-4.391, 7.529, 17.774], [1.425, 3.382, 17.84], [-2.199, 10.596, 17.986], [2.141, 7.514, 19.271], [-0.058, 4.436, 19.316], [-0.711, 9.518, 19.382], [-2.918, 6.472, 19.299], [-3.686, 11.649, 19.425], [-5.828, 8.521, 19.387], [-0.387, 6.971, 20.011], [-2.56, 3.91, 20.008], [-3.279, 9.034, 20.042], [-5.457, 5.962, 20.038], [2.482, 4.955, 20.019], [0.315, 1.889, 20.036], [2.15, 7.505, 22.123], [-0.032, 4.424, 22.134], [-0.726, 9.537, 22.146], [-2.924, 6.463, 22.12], [-3.673, 11.616, 22.154], [-5.839, 8.536, 22.135], [-0.386, 6.98, 22.849], [-2.539, 3.896, 22.812], [-3.253, 9.04, 22.782], [-5.498, 5.961, 22.784], [2.478, 4.96, 22.794], [0.336, 1.867, 22.842]]}, "structure_relaxed_in_r2scan": {"lattice_angstrom": [[4.358, 6.152, 0.0], [-8.716, 6.152, 0.0], [-3.426, 3.379, 39.967]], "species": ["Si", "Si", "Si", "Si", "Si", "Si", "Sc", "Sc", "Sc", "Sc", "Sc", "Sc", "Ga", "Ga", "Sc", "Sc", "Sc", "Sc", "Ga", "Sb", "Ga", "Sb", "Sb", "Sb", "Sb", "Sb", "Al", "Al", "Al", "Ga", "Sb", "Ga", "Ga", "Sb", "Sb", "Sb", "Al", "Sb", "Al", "Sb", "Al", "Ga", "Sb", "Ga", "Sb", "Ga", "Sb", "Sb", "Al", "Sb", "Al", "Sb", "Al", "Ga", "Sb", "Ga", "Sb", "Ga", "Sb", "Sb", "Al", "Sb", "Al", "Sb", "Al", "Ga", "Sb", "Ga", "Sb", "Ga", "Sb", "Al", "Al", "Al", "Sb", "Sb", "Sb", "Sb", "Ga", "Sb", "Sb", "Ga", "Ga", "Al", "Al", "Al", "Sb", "Sb", "Sb", "Sb", "Sb", "Sb", "Ga", "Sc", "Ga", "Sc", "Sc", "Sc", "Ga", "Ga", "Sc", "Sc", "Sc", "Sc", "Sc", "Sc", "Si", "Si", "Si", "Si", "Si", "Si", "Si", "Si", "Si", "Si", "Si", "Si", "Sc", "Sc", "Sc", "Sc", "Sc", "Sc", "Sc", "Sc", "Sc", "Sc", "Sc", "Sc", "Si", "Si", "Si", "Si", "Si", "Si"], "cartesian_positions_angstrom": [[-1.332, 6.72, -15.687], [-0.606, 1.557, -15.658], [-6.393, 5.671, -15.513], [-3.489, 3.604, -15.54], [1.602, 4.654, -15.528], [-4.228, 8.74, -15.527], [-0.943, 4.17, -15.108], [-1.683, 9.245, -14.956], [-4.584, 11.318, -14.914], [-3.831, 6.164, -14.91], [-6.786, 8.231, -14.911], [1.202, 7.207, -14.825], [-1.245, 6.023, -13.141], [-0.554, 2.304, -13.211], [-3.126, 3.792, -12.782], [-6.135, 5.341, -12.702], [1.245, 4.569, -12.686], [-4.324, 9.079, -12.687], [-4.663, 11.82, -12.23], [-1.394, 8.531, -12.164], [-3.663, 6.488, -12.075], [-6.876, 7.923, -11.876], [1.905, 7.274, -11.723], [-0.091, 4.682, -9.916], [-4.271, 4.794, -9.927], [-4.353, 10.731, -9.762], [-2.178, 3.028, -9.751], [-2.087, 9.322, -9.731], [2.072, 3.17, -9.635], [-0.006, 6.094, -7.668], [-2.113, 7.706, -7.617], [-4.273, 6.182, -7.63], [4.366, 6.18, -7.598], [2.15, 7.651, -7.597], [-6.502, 7.647, -7.595], [-4.358, 4.62, -5.448], [-2.179, 9.228, -5.448], [-4.358, 10.772, -5.448], [2.179, 3.076, -5.448], [0.0, 4.62, -5.448], [-2.179, 3.076, -5.448], [-4.358, 6.152, -3.269], [-2.179, 7.684, -3.269], [4.358, 6.152, -3.269], [-6.537, 7.684, -3.269], [0.0, 6.152, -3.269], [2.179, 7.684, -3.269], [-4.358, 4.62, -1.09], [-2.179, 9.228, -1.09], [-4.358, 10.772, -1.09], [2.179, 3.076, -1.09], [0.0, 4.62, -1.09], [-2.179, 3.076, -1.09], [-4.358, 6.152, 1.09], [-2.179, 7.684, 1.09], [4.358, 6.152, 1.09], [-6.537, 7.684, 1.09], [0.0, 6.152, 1.09], [2.179, 7.684, 1.09], [-4.358, 4.62, 3.269], [-2.179, 9.228, 3.269], [-4.358, 10.772, 3.269], [2.179, 3.076, 3.269], [0.0, 4.62, 3.269], [-2.179, 3.076, 3.269], [-4.358, 6.152, 5.448], [-2.179, 7.684, 5.448], [4.358, 6.152, 5.448], [-6.537, 7.684, 5.448], [0.0, 6.152, 5.448], [2.179, 7.684, 5.448], [-2.194, 9.264, 7.57], [-2.159, 3.108, 7.6], [-6.559, 9.215, 7.623], [-4.356, 4.625, 7.631], [-4.39, 10.771, 7.634], [0.016, 4.658, 7.648], [-2.191, 7.71, 9.7], [-4.364, 6.199, 9.785], [-6.586, 7.633, 9.771], [-2.139, 1.586, 9.781], [0.021, 6.25, 9.802], [-4.398, 12.241, 9.862], [-2.143, 3.256, 11.859], [-2.241, 9.34, 11.776], [2.154, 3.028, 11.92], [-4.41, 4.691, 12.003], [0.108, 4.765, 12.01], [-4.441, 10.784, 12.124], [-1.998, 7.513, 13.605], [-6.88, 7.511, 14.036], [-1.704, 2.008, 14.137], [0.894, 6.016, 14.331], [-4.292, 8.441, 14.906], [-4.688, 5.633, 14.574], [0.052, 8.932, 14.943], [3.993, 5.784, 14.846], [-1.689, 5.112, 14.884], [1.979, 3.76, 15.442], [-2.374, 10.459, 15.621], [-1.885, 8.045, 17.189], [-6.871, 6.991, 17.066], [-1.123, 2.869, 17.047], [1.048, 5.97, 17.087], [-4.079, 4.979, 17.172], [-4.672, 10.098, 17.337], [0.672, 8.556, 17.731], [-1.505, 5.44, 17.699], [3.633, 6.5, 17.729], [-4.393, 7.543, 17.776], [1.435, 3.392, 17.859], [-2.177, 10.616, 18.025], [2.15, 7.524, 19.305], [-0.056, 4.447, 19.326], [-0.709, 9.541, 19.444], [-2.918, 6.484, 19.348], [-3.677, 11.672, 19.439], [-5.824, 8.542, 19.418], [-0.376, 6.985, 20.016], [-2.551, 3.922, 20.0], [-3.281, 9.061, 20.048], [-5.453, 5.986, 20.034], [2.486, 4.972, 20.001], [0.316, 1.904, 20.023], [2.157, 7.522, 22.14], [-0.031, 4.438, 22.159], [-0.724, 9.558, 22.181], [-2.918, 6.478, 22.154], [-3.672, 11.633, 22.182], [-5.838, 8.546, 22.159], [-0.382, 7.004, 22.839], [-2.532, 3.914, 22.809], [-3.251, 9.057, 22.803], [-5.498, 5.982, 22.782], [2.483, 4.962, 22.777], [0.338, 1.878, 22.835]]}}, {"contact_face": "(130)", "contact_strains_percent": [-2.8, -3.0], "area_angstrom2": 80.4, "formula": "Al18Ga18Sb38Sc37Si28", "electron_barrier_eV": 0.12, "hole_barrier_eV": 0.73, "interface_energy_J_per_m2": 0.79, "rough_electron_barriers_at_the_semiconductors_upper_and_lower_faces_from_the_field_in_its_middle_eV": [0.04, 0.19], "depth_of_the_deepest_atom_whose_bonding_differs_from_the_bulks_angstrom": 4.3, "k_mesh": [4, 4, 1], "largest_force_eV_per_angstrom": 0.084, "relaxation_settled": true, "thickest_mixed_layer_angstrom": 3.0, "contact_atoms": 65, "contact_atoms_over_3.6_angstrom_from_the_semiconductors": 38, "structure_from_the_learned_potential": {"lattice_angstrom": [[4.358, 6.152, 0.0], [-8.716, 6.152, 0.0], [-3.438, -1.505, 40.7]], "species": ["Sc", "Sc", "Sc", "Sc", "Sc", "Sc", "Si", "Si", "Si", "Si", "Si", "Sb", "Sc", "Sc", "Sc", "Ga", "Sc", "Sc", "Ga", "Sc", "Sb", "Sc", "Al", "Sb", "Sb", "Al", "Sb", "Al", "Sb", "Ga", "Sb", "Ga", "Sb", "Ga", "Sb", "Al", "Sb", "Al", "Sb", "Al", "Ga", "Sb", "Ga", "Sb", "Ga", "Sb", "Sb", "Al", "Sb", "Al", "Sb", "Al", "Ga", "Sb", "Ga", "Sb", "Ga", "Sb", "Sb", "Al", "Sb", "Al", "Sb", "Al", "Ga", "Sb", "Ga", "Sb", "Ga", "Sb", "Al", "Al", "Sb", "Sb", "Sb", "Al", "Sb", "Ga", "Ga", "Sb", "Ga", "Sb", "Sb", "Al", "Al", "Sb", "Sb", "Al", "Sc", "Sb", "Sb", "Sb", "Sc", "Sc", "Sc", "Sc", "Sc", "Si", "Si", "Ga", "Si", "Si", "Si", "Sc", "Sc", "Sc", "Sc", "Sc", "Sc", "Si", "Si", "Si", "Si", "Si", "Si", "Sc", "Sc", "Sc", "Sc", "Sc", "Sc", "Si", "Si", "Si", "Si", "Si", "Si", "Sc", "Sc", "Sc", "Sc", "Sc", "Sc", "Si", "Si", "Si", "Si", "Si", "Si"], "cartesian_positions_angstrom": [[0.009, 6.369, -15.772], [2.923, 4.33, -15.693], [-2.888, 8.336, -15.692], [-3.143, 5.046, -15.5], [-0.206, 3.123, -15.336], [-5.92, 7.135, -15.207], [-0.312, 8.948, -14.981], [-3.266, 10.864, -14.781], [2.528, 6.898, -14.799], [-1.254, 5.28, -13.651], [-3.807, 6.749, -13.55], [1.802, 3.109, -13.3], [-2.565, 2.846, -13.15], [0.292, 0.42, -13.064], [-5.479, 4.559, -13.086], [-0.952, 7.861, -12.847], [-3.967, 9.227, -12.572], [1.102, 5.799, -12.52], [-5.862, 7.037, -12.017], [-2.5, 6.127, -11.296], [-1.328, 1.346, -11.03], [1.392, 2.719, -10.417], [-2.215, 8.939, -10.165], [-4.568, 10.631, -10.057], [-4.473, 4.505, -9.964], [-4.628, 7.784, -9.907], [-0.083, 5.127, -9.861], [-2.062, 3.352, -9.556], [-6.597, 7.689, -7.782], [-4.361, 12.152, -7.752], [-2.201, 7.758, -7.666], [-4.368, 6.099, -7.651], [-2.108, 1.565, -7.553], [0.017, 6.292, -7.514], [-4.358, 4.62, -5.448], [-2.179, 9.228, -5.448], [-4.358, 10.772, -5.448], [2.179, 3.076, -5.448], [0.0, 4.62, -5.448], [-2.179, 3.076, -5.448], [-4.358, 6.152, -3.269], [-2.179, 7.684, -3.269], [4.358, 6.152, -3.269], [-6.537, 7.684, -3.269], [0.0, 6.152, -3.269], [2.179, 7.684, -3.269], [-4.358, 4.62, -1.09], [-2.179, 9.228, -1.09], [-4.358, 10.772, -1.09], [2.179, 3.076, -1.09], [0.0, 4.62, -1.09], [-2.179, 3.076, -1.09], [-4.358, 6.152, 1.09], [-2.179, 7.684, 1.09], [4.358, 6.152, 1.09], [-6.537, 7.684, 1.09], [0.0, 6.152, 1.09], [2.179, 7.684, 1.09], [-4.358, 4.62, 3.269], [-2.179, 9.228, 3.269], [-4.358, 10.772, 3.269], [2.179, 3.076, 3.269], [0.0, 4.62, 3.269], [-2.179, 3.076, 3.269], [-4.358, 6.152, 5.448], [-2.179, 7.684, 5.448], [4.358, 6.152, 5.448], [-6.537, 7.684, 5.448], [0.0, 6.152, 5.448], [2.179, 7.684, 5.448], [-2.21, 3.123, 7.576], [-2.188, 9.238, 7.58], [-4.378, 10.755, 7.61], [0.04, 4.566, 7.615], [-4.391, 4.633, 7.665], [-6.515, 9.155, 7.686], [-2.183, 7.578, 9.678], [-8.689, 6.205, 9.724], [0.018, 6.133, 9.735], [-2.174, 1.572, 9.759], [-4.411, 6.086, 9.912], [-6.53, 7.731, 9.994], [-4.475, 10.591, 11.699], [-2.244, 9.211, 11.732], [-2.032, 3.329, 11.766], [0.115, 4.766, 12.064], [-4.338, 4.665, 12.233], [-6.63, 9.022, 12.432], [0.208, 7.729, 12.597], [-1.404, 1.473, 13.782], [-2.396, 7.583, 13.896], [-7.215, 5.599, 13.972], [-4.565, 9.389, 14.594], [1.28, 5.342, 14.707], [-1.885, 4.208, 14.886], [-4.628, 6.061, 15.028], [1.129, 2.036, 15.103], [0.625, 8.058, 15.303], [-1.802, 9.742, 15.48], [3.803, 5.742, 15.624], [0.213, 3.958, 16.739], [-5.511, 8.01, 16.786], [-2.609, 5.953, 16.85], [-1.476, 1.645, 17.145], [-7.125, 5.636, 17.261], [-4.224, 3.665, 17.289], [-0.065, 6.52, 17.619], [-2.985, 8.543, 17.649], [2.77, 4.404, 17.668], [-1.72, 4.156, 18.091], [-4.634, 6.211, 18.065], [1.128, 2.087, 18.01], [-0.89, 8.432, 19.419], [-3.808, 10.472, 19.41], [2.015, 6.386, 19.386], [-2.536, 6.091, 19.806], [-5.483, 8.138, 19.796], [0.359, 4.022, 19.812], [-2.694, 2.782, 20.234], [-5.618, 4.854, 20.232], [0.192, 0.74, 20.22], [0.008, 6.591, 20.638], [-2.925, 8.646, 20.637], [2.886, 4.556, 20.646], [-3.487, 4.739, 21.966], [-6.439, 6.798, 21.984], [-0.604, 2.66, 21.997], [-0.802, 8.535, 22.367], [-3.74, 10.591, 22.395], [2.088, 6.478, 22.439], [-0.927, 5.224, 22.827], [-3.883, 7.301, 22.812], [1.901, 3.203, 22.829], [-2.62, 2.908, 23.226], [-5.526, 4.961, 23.163], [0.271, 0.843, 23.272], [-1.735, 7.151, 24.517], [-4.764, 9.235, 24.552], [1.15, 5.12, 24.674]]}, "structure_relaxed_in_r2scan": {"lattice_angstrom": [[4.358, 6.152, 0.0], [-8.716, 6.152, 0.0], [-3.416, -1.48, 40.719]], "species": ["Sc", "Sc", "Sc", "Sc", "Sc", "Sc", "Si", "Si", "Si", "Si", "Si", "Sb", "Sc", "Sc", "Sc", "Ga", "Sc", "Sc", "Ga", "Sc", "Sb", "Sc", "Al", "Sb", "Sb", "Al", "Sb", "Al", "Sb", "Ga", "Sb", "Ga", "Sb", "Ga", "Sb", "Al", "Sb", "Al", "Sb", "Al", "Ga", "Sb", "Ga", "Sb", "Ga", "Sb", "Sb", "Al", "Sb", "Al", "Sb", "Al", "Ga", "Sb", "Ga", "Sb", "Ga", "Sb", "Sb", "Al", "Sb", "Al", "Sb", "Al", "Ga", "Sb", "Ga", "Sb", "Ga", "Sb", "Al", "Al", "Sb", "Sb", "Sb", "Al", "Sb", "Ga", "Ga", "Sb", "Ga", "Sb", "Sb", "Al", "Al", "Sb", "Sb", "Al", "Sc", "Sb", "Sb", "Sb", "Sc", "Sc", "Sc", "Sc", "Sc", "Si", "Si", "Ga", "Si", "Si", "Si", "Sc", "Sc", "Sc", "Sc", "Sc", "Sc", "Si", "Si", "Si", "Si", "Si", "Si", "Sc", "Sc", "Sc", "Sc", "Sc", "Sc", "Si", "Si", "Si", "Si", "Si", "Si", "Sc", "Sc", "Sc", "Sc", "Sc", "Sc", "Si", "Si", "Si", "Si", "Si", "Si"], "cartesian_positions_angstrom": [[0.003, 6.363, -15.783], [2.93, 4.334, -15.72], [-2.895, 8.344, -15.716], [-3.162, 5.029, -15.502], [-0.227, 3.126, -15.299], [-5.91, 7.116, -15.196], [-0.338, 8.936, -14.99], [-3.284, 10.862, -14.777], [2.517, 6.891, -14.802], [-1.305, 5.331, -13.64], [-3.733, 6.742, -13.541], [1.844, 3.107, -13.308], [-2.606, 2.854, -13.178], [0.289, 0.474, -13.095], [-5.493, 4.574, -13.099], [-0.948, 7.877, -12.84], [-3.977, 9.211, -12.552], [1.078, 5.786, -12.525], [-5.879, 7.022, -12.008], [-2.481, 6.179, -11.223], [-1.359, 1.376, -11.049], [1.366, 2.687, -10.462], [-2.247, 8.975, -10.141], [-4.56, 10.629, -10.037], [-4.469, 4.502, -9.972], [-4.636, 7.826, -9.903], [-0.072, 5.099, -9.836], [-2.068, 3.339, -9.531], [-6.588, 7.692, -7.79], [-4.367, 12.164, -7.756], [-2.194, 7.744, -7.672], [-4.358, 6.085, -7.691], [-2.108, 1.562, -7.541], [0.025, 6.29, -7.514], [-4.358, 4.62, -5.448], [-2.179, 9.228, -5.448], [-4.358, 10.772, -5.448], [2.179, 3.076, -5.448], [0.0, 4.62, -5.448], [-2.179, 3.076, -5.448], [-4.358, 6.152, -3.269], [-2.179, 7.684, -3.269], [4.358, 6.152, -3.269], [-6.537, 7.684, -3.269], [0.0, 6.152, -3.269], [2.179, 7.684, -3.269], [-4.358, 4.62, -1.09], [-2.179, 9.228, -1.09], [-4.358, 10.772, -1.09], [2.179, 3.076, -1.09], [0.0, 4.62, -1.09], [-2.179, 3.076, -1.09], [-4.358, 6.152, 1.09], [-2.179, 7.684, 1.09], [4.358, 6.152, 1.09], [-6.537, 7.684, 1.09], [0.0, 6.152, 1.09], [2.179, 7.684, 1.09], [-4.358, 4.62, 3.269], [-2.179, 9.228, 3.269], [-4.358, 10.772, 3.269], [2.179, 3.076, 3.269], [0.0, 4.62, 3.269], [-2.179, 3.076, 3.269], [-4.358, 6.152, 5.448], [-2.179, 7.684, 5.448], [4.358, 6.152, 5.448], [-6.537, 7.684, 5.448], [0.0, 6.152, 5.448], [2.179, 7.684, 5.448], [-2.208, 3.13, 7.581], [-2.192, 9.241, 7.592], [-4.374, 10.775, 7.601], [0.037, 4.582, 7.604], [-4.39, 4.65, 7.655], [-6.511, 9.166, 7.702], [-2.174, 7.602, 9.683], [-8.691, 6.221, 9.721], [0.023, 6.15, 9.729], [-2.169, 1.581, 9.736], [-4.398, 6.099, 9.912], [-6.534, 7.727, 9.999], [-4.534, 10.528, 11.577], [-2.26, 9.266, 11.726], [-2.022, 3.303, 11.766], [0.121, 4.777, 12.044], [-4.345, 4.653, 12.209], [-6.645, 9.007, 12.437], [0.21, 7.725, 12.665], [-1.364, 1.445, 13.725], [-2.426, 7.592, 13.828], [-7.243, 5.59, 13.958], [-4.516, 9.404, 14.592], [1.248, 5.384, 14.71], [-1.898, 4.135, 14.919], [-4.635, 6.043, 15.028], [1.127, 2.03, 15.11], [0.586, 8.083, 15.349], [-1.746, 9.675, 15.486], [3.765, 5.72, 15.619], [0.213, 3.96, 16.74], [-5.501, 8.006, 16.781], [-2.603, 5.945, 16.826], [-1.467, 1.634, 17.12], [-7.125, 5.621, 17.199], [-4.226, 3.676, 17.314], [-0.08, 6.517, 17.622], [-2.987, 8.514, 17.66], [2.756, 4.387, 17.675], [-1.728, 4.137, 18.088], [-4.642, 6.201, 18.06], [1.122, 2.067, 18.008], [-0.888, 8.421, 19.429], [-3.805, 10.475, 19.403], [2.017, 6.381, 19.381], [-2.526, 6.093, 19.798], [-5.463, 8.146, 19.778], [0.367, 4.03, 19.788], [-2.71, 2.771, 20.251], [-5.618, 4.836, 20.244], [0.187, 0.73, 20.226], [0.009, 6.584, 20.659], [-2.923, 8.643, 20.655], [2.883, 4.549, 20.655], [-3.486, 4.737, 21.97], [-6.436, 6.798, 21.977], [-0.599, 2.666, 21.996], [-0.79, 8.552, 22.361], [-3.724, 10.606, 22.381], [2.104, 6.491, 22.432], [-0.934, 5.22, 22.858], [-3.891, 7.292, 22.823], [1.902, 3.196, 22.848], [-2.617, 2.91, 23.247], [-5.526, 4.963, 23.177], [0.28, 0.849, 23.288], [-1.734, 7.173, 24.531], [-4.753, 9.25, 24.57], [1.164, 5.152, 24.675]]}}, {"contact_face": "(111)", "contact_strains_percent": [1.6, -5.0], "area_angstrom2": 53.6, "formula": "Al12Ga12Sb24Sc21Si19", "electron_barrier_eV": 0.27, "hole_barrier_eV": 0.58, "interface_energy_J_per_m2": 0.84, "k_mesh": [4, 4, 1], "largest_force_eV_per_angstrom": 0.054, "relaxation_settled": true, "thickest_mixed_layer_angstrom": 0.0, "contact_atoms": 40, "contact_atoms_over_3.6_angstrom_from_the_semiconductors": 26, "structure_from_the_learned_potential": {"lattice_angstrom": [[0.0, 6.152, 0.0], [-8.716, 0.0, 0.0], [0.214, 2.026, 39.706]], "species": ["Sc", "Sc", "Si", "Si", "Si", "Si", "Sc", "Sc", "Sc", "Si", "Sc", "Si", "Sc", "Ga", "Sb", "Ga", "Sb", "Sb", "Sb", "Al", "Al", "Sb", "Ga", "Sb", "Ga", "Sb", "Al", "Sb", "Al", "Ga", "Sb", "Ga", "Sb", "Sb", "Al", "Sb", "Al", "Ga", "Sb", "Ga", "Sb", "Sb", "Al", "Sb", "Al", "Ga", "Sb", "Ga", "Sb", "Sb", "Sb", "Al", "Al", "Ga", "Ga", "Sb", "Sb", "Sb", "Al", "Sb", "Al", "Si", "Sc", "Sc", "Sc", "Sc", "Si", "Si", "Si", "Si", "Sc", "Sc", "Sc", "Sc", "Si", "Si", "Si", "Si", "Sc", "Sc", "Sc", "Sc", "Si", "Si", "Si", "Si", "Sc", "Sc"], "cartesian_positions_angstrom": [[-0.167, 1.728, -17.257], [-4.533, 4.801, -17.176], [-7.06, 3.719, -17.069], [-2.695, 0.625, -17.03], [-4.379, 0.824, -15.337], [-0.069, 3.95, -15.31], [-2.551, 2.855, -15.111], [-6.928, 5.898, -15.104], [-6.152, 2.834, -14.685], [-8.673, 1.709, -14.633], [-1.803, 5.958, -14.494], [-4.362, 4.85, -14.271], [-0.007, 3.463, -12.553], [-8.667, 0.212, -12.309], [-2.351, 1.741, -12.114], [-4.356, 6.007, -12.095], [-6.39, 1.675, -11.968], [0.002, 4.702, -9.855], [-4.339, 4.644, -9.793], [-2.174, 3.098, -9.8], [-6.52, 3.126, -9.74], [-2.175, 1.547, -7.643], [-4.35, 6.169, -7.619], [-6.533, 1.539, -7.619], [-0.001, 0.032, -7.595], [-4.358, 4.62, -5.448], [-6.537, 3.076, -5.448], [0.0, 4.62, -5.448], [-2.179, 3.076, -5.448], [-4.358, 0.0, -3.269], [-6.537, 1.532, -3.269], [0.0, 0.0, -3.269], [-2.179, 1.532, -3.269], [-4.358, 4.62, -1.09], [-6.537, 3.076, -1.09], [0.0, 4.62, -1.09], [-2.179, 3.076, -1.09], [-4.358, 0.0, 1.09], [-6.537, 1.532, 1.09], [0.0, 0.0, 1.09], [-2.179, 1.532, 1.09], [-4.358, 4.62, 3.269], [-6.537, 3.076, 3.269], [0.0, 4.62, 3.269], [-2.179, 3.076, 3.269], [-4.358, 0.0, 5.448], [-6.537, 1.532, 5.448], [0.0, 0.0, 5.448], [-2.179, 1.532, 5.448], [-4.374, 4.596, 7.604], [-8.715, 4.574, 7.597], [-2.194, 3.065, 7.621], [-6.536, 3.04, 7.664], [-8.696, 0.023, 9.698], [-4.389, 6.158, 9.742], [-2.183, 1.506, 9.788], [-6.547, 1.545, 9.91], [-4.439, 4.598, 11.907], [-2.192, 3.089, 11.93], [-8.662, 4.808, 11.962], [-6.579, 3.005, 12.215], [-2.194, 1.486, 13.896], [-4.723, 0.359, 14.1], [-0.382, 3.394, 14.281], [-3.957, 3.411, 14.612], [-8.374, 0.327, 14.678], [-6.505, 2.352, 14.698], [-2.169, 5.421, 14.793], [-3.853, 5.611, 16.509], [-8.187, 2.527, 16.584], [-6.374, 4.497, 16.659], [-2.0, 1.46, 16.688], [-1.184, 4.543, 17.279], [-5.558, 1.44, 17.246], [-8.051, 0.334, 17.437], [-3.712, 3.428, 17.421], [-1.044, 0.615, 19.132], [-5.402, 3.684, 19.117], [-7.918, 2.594, 19.297], [-3.565, 5.668, 19.292], [-2.752, 2.603, 19.898], [-7.11, 5.673, 19.89], [-0.924, 4.591, 20.049], [-5.267, 1.503, 20.047], [-2.608, 4.839, 21.776], [-6.959, 1.764, 21.749], [-0.776, 0.674, 21.906], [-5.121, 3.745, 21.889]]}, "structure_relaxed_in_r2scan": {"lattice_angstrom": [[0.0, 6.152, 0.0], [-8.716, 0.0, 0.0], [0.164, 2.029, 39.776]], "species": ["Sc", "Sc", "Si", "Si", "Si", "Si", "Sc", "Sc", "Sc", "Si", "Sc", "Si", "Sc", "Ga", "Sb", "Ga", "Sb", "Sb", "Sb", "Al", "Al", "Sb", "Ga", "Sb", "Ga", "Sb", "Al", "Sb", "Al", "Ga", "Sb", "Ga", "Sb", "Sb", "Al", "Sb", "Al", "Ga", "Sb", "Ga", "Sb", "Sb", "Al", "Sb", "Al", "Ga", "Sb", "Ga", "Sb", "Sb", "Sb", "Al", "Al", "Ga", "Ga", "Sb", "Sb", "Sb", "Al", "Sb", "Al", "Si", "Sc", "Sc", "Sc", "Sc", "Si", "Si", "Si", "Si", "Sc", "Sc", "Sc", "Sc", "Si", "Si", "Si", "Si", "Sc", "Sc", "Sc", "Sc", "Si", "Si", "Si", "Si", "Sc", "Sc"], "cartesian_positions_angstrom": [[-0.159, 1.747, -17.269], [-4.52, 4.816, -17.195], [-7.019, 3.722, -17.109], [-2.671, 0.622, -17.056], [-4.381, 0.848, -15.344], [-0.064, 3.956, -15.337], [-2.534, 2.85, -15.142], [-6.934, 5.903, -15.191], [-6.157, 2.861, -14.697], [-8.663, 1.732, -14.653], [-1.791, 5.967, -14.542], [-4.366, 4.87, -14.255], [-0.023, 3.533, -12.644], [-8.702, 0.217, -12.319], [-2.347, 1.756, -12.138], [-4.364, 6.021, -12.085], [-6.444, 1.662, -11.959], [-0.008, 4.691, -9.845], [-4.35, 4.634, -9.796], [-2.176, 3.077, -9.8], [-6.541, 3.107, -9.736], [-2.178, 1.533, -7.628], [-4.351, 6.16, -7.624], [-6.54, 1.521, -7.604], [-0.007, 0.009, -7.606], [-4.358, 4.62, -5.448], [-6.537, 3.076, -5.448], [0.0, 4.62, -5.448], [-2.179, 3.076, -5.448], [-4.358, 0.0, -3.269], [-6.537, 1.532, -3.269], [0.0, 0.0, -3.269], [-2.179, 1.532, -3.269], [-4.358, 4.62, -1.09], [-6.537, 3.076, -1.09], [0.0, 4.62, -1.09], [-2.179, 3.076, -1.09], [-4.358, 0.0, 1.09], [-6.537, 1.532, 1.09], [0.0, 0.0, 1.09], [-2.179, 1.532, 1.09], [-4.358, 4.62, 3.269], [-6.537, 3.076, 3.269], [0.0, 4.62, 3.269], [-2.179, 3.076, 3.269], [-4.358, 0.0, 5.448], [-6.537, 1.532, 5.448], [0.0, 0.0, 5.448], [-2.179, 1.532, 5.448], [-4.373, 4.611, 7.602], [-8.714, 4.588, 7.592], [-2.195, 3.071, 7.621], [-6.534, 3.046, 7.67], [-8.699, 0.041, 9.681], [-4.391, 6.172, 9.741], [-2.187, 1.522, 9.785], [-6.55, 1.558, 9.916], [-4.444, 4.588, 11.885], [-2.204, 3.074, 11.953], [-8.664, 4.808, 11.934], [-6.584, 3.022, 12.234], [-2.173, 1.472, 13.894], [-4.684, 0.338, 14.105], [-0.364, 3.366, 14.252], [-3.922, 3.406, 14.648], [-8.38, 0.316, 14.654], [-6.489, 2.365, 14.698], [-2.146, 5.4, 14.806], [-3.844, 5.616, 16.509], [-8.178, 2.531, 16.572], [-6.352, 4.481, 16.68], [-1.986, 1.455, 16.683], [-1.187, 4.564, 17.289], [-5.547, 1.468, 17.251], [-8.038, 0.333, 17.443], [-3.692, 3.435, 17.447], [-1.058, 0.616, 19.14], [-5.411, 3.688, 19.14], [-7.903, 2.576, 19.296], [-3.552, 5.657, 19.286], [-2.774, 2.628, 19.936], [-7.122, 5.698, 19.919], [-0.921, 4.591, 20.073], [-5.263, 1.513, 20.07], [-2.64, 4.851, 21.794], [-6.996, 1.77, 21.768], [-0.783, 0.668, 21.919], [-5.138, 3.728, 21.921]]}}], "notes_on_the_results": {"notes": ["at electron barriers under 0.15 eV the Fermi level is inside r²SCAN's own conduction band, whose electrons may hold the barrier up", "in 1 of its 4 cells the two crystals have mixed, so the interface isn't abrupt: the barrier there is that of the mixed layer found, and not of the contact's own crystal and face, and the interface energy includes the heat of that reaction, as far as this thin cell and short search let it go", "the search could add or remove atoms at the chemical potentials given, as if from a reservoir, and the interface energy includes what that gained; had the two crystals been their only source, with pure elements left over or the alloy's proportions shifted, the same cells would give 1.31 J/m², or less if those elements reacted in turn"]}, "run_times": ["structure search with the learned potential PET-MAD, 5 runs (88 to 139 atoms): 431 to 963 s each on 16 vCPUs (AMD EPYC, Intel Xeon).", "r²SCAN relaxation in our DFT code, 4 runs (88 to 139 atoms): 117 to 491 s each on 16 vCPUs (AMD EPYC, Intel Xeon).", "r²SCAN single point in our DFT code (136 atoms): 2,645 s on 16 vCPUs (Intel Xeon).", "r²SCAN single point in our DFT code, 3 runs (88 to 139 atoms): 98 to 305 s each on 16 vCPUs (AMD EPYC, Intel Xeon)."]}